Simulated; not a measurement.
{"formula": "AuInTe4", "space_group": "C2/m", "property": "band gap", "method": {"name": "HSE06, without phonons or spin–orbit coupling, but for the values that name the coupling", "program": "dft", "known_error": "In our tests HSE06 closed several narrow gaps, of up to 0.3 eV, and an optical one of 0.75 eV. A zero can also be false where the real crystal has a lower symmetry."}, "notes": ["The calculation keeps the crystal's symmetry, so it could miss a gap that needs orbitals or charges to order, or atoms to pair."], "structure": {"cell": {"a": 13.098, "b": 4.223, "c": 7.328, "beta": 121.42}, "sites": [["Au", "2a", 0, 0, 0], ["In", "2d", 0, 0.5, 0.5], ["Te", "4i", 0.1297, 0, 0.4241], ["Te", "4i", 0.3392, 0, 0.0219]], "relaxed_in": "r²SCAN+rVV10", "starting_structure": "a calculated one from the Alexandria database"}, "values": {"band_gap_eV": 0.0, "band_gap_with_spin_orbit_eV": 0.0}, "ground_state": {"method": "r²SCAN+rVV10", "program": "dft", "energy_above_hull_meV_per_atom": 58, "band_gap_eV": 0.0, "band_gap_with_spin_orbit_eV": 0.0, "magnetic_order": "none"}, "notes_on_the_results": {"notes": ["When HSE06 is made self-consistent with spin–orbit coupling, there is still no gap."]}, "run_times": {"this_property": ["HSE06 single point with band energies (6 atoms, 108 k-points, bands at 12 k-points): 52 s on 16 vCPUs (Intel Xeon).", "r²SCAN+SOC single point with band energies (6 atoms, 189 k-points, with a search for the band edges over many further k-points): 22 s on 16 vCPUs (Intel Xeon).", "HSE06+SOC single point with band energies (6 atoms, 108 k-points, bands at 4 k-points): 5.0 min on 16 vCPUs (Intel Xeon).", "r²SCAN single point, 2 runs (6 atoms): 4 s (48 k-points) and 12 s (540 k-points) on 4 vCPUs (AMD EPYC).", "r²SCAN single point with band energies (6 atoms, 288 k-points, bands at 386 k-points): 14 s on 16 vCPUs (Intel Xeon).", "Together these used 1.8 vCPU-hours."]}}